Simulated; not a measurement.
{"formula": "Ba4Sr4Ca3", "space_group": "C2/m", "property": "orbital make-up of the electronic states", "method": {"name": "r²SCAN, with Löwdin's projections of the states", "program": "our DFT code", "known_error": "In our tests on 61 crystals, our DFT code and VASP agreed within 0.05 eV on a centre and 1 point on a share nine times in ten, but another choice of orbitals often changes a share by 10 to 60% of itself, and typically moves a centre by 0.1 eV, or by 0.3 for an early metal's d and 0.7 for a metal's p."}, "notes": ["Our DFT code projects the states on free atoms' orbitals, made orthogonal by Löwdin's method, and our own script averages over energy, so counts and shares are approximate."], "caution": "Some of these results are doubtful; see the notes after them.", "values": {"filled_shells": null, "shares_at_the_fermi_level_percent": null}, "structure": {"cell": {"a": 43.063, "b": 6.908, "c": 4.218, "beta": 99.63}, "sites": [["Ba", "4i", 0.0933, 0, 0.7306], ["Ba", "4i", 0.2797, 0, 0.0683], ["Sr", "4i", 0.1847, 0, 0.3951], ["Sr", "4i", 0.4565, 0, 0.6043], ["Ca", "2a", 0, 0, 0], ["Ca", "4i", 0.3676, 0, 0.7673]], "relaxed_in": "r²SCAN", "starting_structure": "a calculated one from the Alexandria database"}, "ground_state": {"method": "r²SCAN", "program": "our DFT code", "energy_above_hull_meV_per_atom": 16, "magnetic_order": "none", "kind_of_order_is_decided_in_this_method": false}, "notes_on_the_results": {"notes": ["A run for this analysis departs from the ground state's: a moment differs by 0.66 μB. So one of the two isn't converged, or they are in different states. For that reason its figures, which follow, don't count as the crystal's values. Filled states per atom, of the shells that this analysis covers, with their centre, and in brackets their mean energies around the 10% and the 90% mark: Ba 5p, 6.0 electrons at −14.57 eV (−14.73 to −14.43). Energies are from the Fermi level, and states are counted down to −17 eV. A shell may have gaps between its marks, and a little weight in a distant band can pull either one far out.", "A run for this analysis departs from the ground state's: a moment differs by 0.66 μB. So one of the two isn't converged, or they are in different states. For that reason its figures, which follow, don't count as the crystal's values. States at the Fermi level, per eV and per atom of each element: Ba 5d 0.712, Sr 4d 0.529 and Ca 3d 0.421. So the states there are 37% Ba 5d, 28% Sr 4d, 16% Ca 3d and 19% in other orbitals. The d shells of Ba, Sr and Ca are wide enough to take in part of their neighbours' states, so their shares can be too high. All the states, of both spins, per eV and atom: 0.697 at the Fermi level. Below it they average 0.902 over 0.3 eV and 0.924 over 1.5 eV, and above it 0.835 and 1.627. Within 1.5 eV of the Fermi level, and averaged over about 0.1 eV, that density is highest (2.09) at the upper end of that range. It is lowest (0.64) at +0.05 eV.", "The remaining notes are on the crystal's structure and ground state.", "The crystal's relaxation moved far from the starting structure.", "No moments are counted, by the atomic spheres and the net moment, but the run that gives the ground state's energy is spin-polarised, which the real crystal may not be. Its spin density's absolute value adds up to 0.56 μB per atom. Other results here may be for a state without spin. A rougher run with a net moment of 1 μB held in the primitive cell lay 18.4 meV per atom lower, so a state with moments probably lies lower."]}, "run_times": {"this_property": ["Our DFT code, r²SCAN single point with density of states, 2 runs (11 atoms, 225 k-points, 1,600-point k-mesh for the density of states, spin-polarised): 10 to 11 min each on 16 vCPUs (AMD EPYC).", "Our DFT code, r²SCAN single point with density of states, 4 runs (11 atoms, 1,600-point k-mesh for the density of states, spin-polarised): from 12 min (225 k-points) to 41 min (832 k-points) on 32 vCPUs, summing to 1.7 h.", "Together these used 60 vCPU-hours.", "Of these, the runs added for the analysis of the shells (methods run: r²SCAN) used 29 vCPU-hours.", "Of these, the runs added for the analysis of the Fermi level (methods run: r²SCAN) used 31 vCPU-hours.", "A calculation may also rest on runs that weren't added for it."]}}